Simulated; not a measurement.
{"formula": "Sr4Al3Sn", "space_group": "Pmm2", "property": "Mössbauer parameters", "of": {"nucleus": "119Sn"}, "method": {"name": "r²SCAN", "program": "dft", "known_error": "In our tests its isomer shifts missed 27 measured ones by 0.12 mm/s on average, and its splittings were typically a quarter off, and too large for tin(II)."}, "notes": ["The parameters are for atoms at rest. Velocities are for the γ ray of 23.87 keV. The splitting has the sign of eQVzz, for the excited level's tabulated quadrupole moment Q of −132 mb (Stone, IAEA, INDC(NDS)-0833, 2021).", "The hyperfine field rests on the calculated magnetic order, leaves out its orbital and dipolar parts, and isn't given as a value. At Sb in Pd₂MnSb it was 15% too large (Phys. Rev. C 13, OSTI 7362589).", "The isomer shift is against CaSnO₃ or SnO₂, from the density at the nucleus by a straight line that is fitted to the measured shifts of 27 sites. How well it ranks similar crystals hasn't been tested.", "Spin–orbit coupling is left out, which can move the gradients at and beside Sn. In our tests it moved some heavy elements' by next to nothing, and Bi's in Bi₂Se₃ by over half.", "The gradients are those of the magnetic state, whose order, uneven filling of the orbitals or slight distortion can give a site a gradient or an asymmetry that the structure's symmetry forbids.", "Where the asymmetry is near 1, the signs and Vzz's axis say little."], "caution": "The crystal's structure or ground state is in some doubt; see the notes after the results.", "structure": {"cell": {"a": 4.546, "b": 4.945, "c": 12.115}, "sites": [["Sr", "1a", 0, 0, 0], ["Sr", "1b", 0, 0.5, 0.5014], ["Sr", "1c", 0.5, 0, 0.2842], ["Sr", "1d", 0.5, 0.5, 0.7815], ["Al", "1a", 0, 0, 0.6979], ["Al", "1b", 0, 0.5, 0.2091], ["Al", "1c", 0.5, 0, 0.5862], ["Sn", "1d", 0.5, 0.5, 0.072]], "relaxed_in": "r²SCAN", "starting_structure": "a guess, made by putting other elements into a known structure and scaling its cell"}, "values": {"sites": {"Sn": {"isomer_shift_mm_per_s": 1.86, "quadrupole_splitting_mm_per_s": 0.45, "Vzz_1e21_V_per_m2": -4.9, "asymmetry": 0.82, "Vzz_axis": "along b", "contact_hyperfine_field_T": null}}}, "ground_state": {"method": "r²SCAN", "program": "dft", "energy_above_hull_meV_per_atom": 80, "magnetic_order": "ferromagnetic", "kind_of_order_is_decided_in_this_method": false}, "notes_on_the_results": {"notes": ["At Sn the calculation gives a contact hyperfine field of +2.6 T, counted as positive along the crystal's net spin moment.", "By Löwdin's projections, Sn's valence shell holds 1.28 s and 3.13 p electrons, of which the p orbital along the axis of Vzz holds 1.14 electrons, and the two across it 1.00 each on average. These counts move charge from anions to cations, so they compare only between sites with like neighbours, and to about 0.03 electron. In our tests an imbalance of under 0.2 electron followed the gradient poorly. In a few test crystals an s electron was worth about +3.6 mm/s of shift, and a p electron −0.4.", "The remaining notes are on the crystal's structure and ground state.", "The magnetic order is undecided, since no order with opposed spins was tried. DFT often gives a metal weak moments that the real one lacks, so this one's may not be real."]}, "run_times": {"this_property": ["r²SCAN single point with electric field gradients, 2 runs (8 atoms, spin-polarised): 83 s (704 k-points) and 1.8 min (1,430 k-points) on 16 vCPUs (AMD EPYC).", "r²SCAN single point (8 atoms, 336 k-points, spin-polarised): 55 s on 16 vCPUs (AMD EPYC).", "Together these used 65 vCPU-minutes."]}}